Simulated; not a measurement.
{"formula": "Sr2IrO4", "space_group": "I4_1/acd", "property": "electron–phonon coupling and superconductivity", "method": {"name": "An attempt at harmonic phonons and their coupling to the electrons by linear response in r²SCAN, without spin–orbit coupling, and then at the isotropic Eliashberg equations, with an assumed μ* of 0.13, the conventional value (arXiv:cond-mat/9604124), which we take at the phonons' root mean square energy", "program": "dft", "known_error": "In our tests on 39 superconductors it gave 0.3 to 5.5 times the measured transition temperature, and typically 1.3 times, on 20 its λ was typically 1.5 times the value inferred from experiment, and a few metals that hardly superconduct, or don't, got transitions of up to 12 K."}, "notes": ["Spin–orbit coupling is left out, which may matter with Ir.", "The remaining notes are on the crystal's structure and ground state.", "Without a U, r²SCAN can turn an insulating oxide or halide with moments into a metal.", "The magnetic orders were compared without spin–orbit coupling, which is strong on Ir, and can change which is lowest.", "r²SCAN can give a metal moments that are too large, or that the real one lacks, and can choose the wrong order."], "caution": "Some of these results are doubtful; see the notes after them.", "structure": {"origin_choice": 2, "cell": {"a": 5.475, "c": 25.923}, "sites": [["Sr", "16d", 0, 0.25, 0.0504], ["Ir", "8a", 0, 0.25, 0.375], ["O", "16d", 0, 0.25, 0.2952], ["O", "16f", 0.1963, 0.4463, 0.125]], "relaxed_in": "r²SCAN", "starting_structure": "a measured one from the Crystallography Open Database"}, "values": {"electron_phonon_coupling_lambda": null, "superconducting_temperature_K": null}, "ground_state": {"method": "r²SCAN", "program": "dft", "energy_above_hull_meV_per_atom": 7, "magnetic_order": "ferromagnetic", "kind_of_order_is_decided_in_this_method": false}, "notes_on_the_results": {"notes": ["No value is given. The ground state has moments, which a run in PBEsol didn't keep, and this calculation is of the crystal without them.", "The run's numbers follow all the same. They may be far off.", "The DFT code relaxed the crystal again in r²SCAN, where its volume is 0.2% smaller. Linear response gave its harmonic phonons and their coupling to the electrons, on a mesh that stands for a supercell 16 Å wide. The electrons' smearing of 0.4 eV, with which the phonons were calculated, can hide a weak charge-density wave. For the sums over the Fermi surface, the phonons and their coupling were interpolated onto a much denser mesh.", "Coupling: λ = 0.16, with 0.37 states per eV per atom at r²SCAN's Fermi level. The phonons that couple have a logarithmic mean of 24.1 meV and a root mean square of 38.2 meV, so λ⟨ω²⟩ = 232 meV². That product goes inversely as the mass of the atoms that move, so it weighs light atoms most, and compares the strength of scattering only between crystals of like masses. The highest phonon is 89.2 meV.", "Phonons under 24.2 meV give half of λ. By wavevector, the 28% of the zone that couples most strongly gives half. The three lowest of the 84 branches give 8%. By the atoms that move, Sr gives 0.05, Ir gives 0.03 and O gives 0.08.", "Transition: the isotropic Eliashberg equations give none down to 0.1 K with an assumed repulsion of μ* = 0.13, or even 0.10. The anisotropic equations, which let the gap vary over the Fermi surface as it can in a clean crystal, and follow the density of states away from the Fermi level, give 17.3 K. So large a difference may rest on the coupling between a few states, which the mesh may not resolve.", "The coupling makes the electrons 1 + λ = 1.16 times as heavy, and with that their heat capacity over the temperature is γ = 7.02 mJ/(mol K²) per formula unit. The bands alone give a plasma energy of E = 2.5 eV and a Fermi speed of v = 0.29 × 10⁶ m/s, in the mean over directions. With no isotropic transition, no gap, penetration depth or coherence length is given.", "With an eighth of the points on the mesh for the Fermi surface, λ comes out 4% lower. The density of states on the mesh for the Fermi surface is 4% below the converged one, so λ is probably about as much too low. The figure that is given for the states at the Fermi level is the converged one, and not the mesh's. The phonons' own mesh wasn't refined. The phonons were calculated directly at none of the wavevectors that would double the primitive cell, so an instability there could be missed.", "The remaining notes are on the crystal's structure and ground state.", "The magnetic order is undecided, since the lowest states are too close to rank with confidence.", "The Ir ions lie on a symmetry axis and, by a rough count from the net moment, may have their d level partly filled. Uniform strains that split it led to no clearly lower state, but no run started from a Jahn–Teller distortion that alternates from ion to ion. So r²SCAN could have missed a gap that needs such a distortion, or an order of the orbitals or charges.", "The ground state's Fermi level lies about 0.7 eV below a gap of about 0.8 eV, with 4 holes between them for every 28 atoms.", "Spin–orbit coupling takes the ground state's largest spin moment from 0.46 to 0.09 μB."]}, "run_times": {"this_property": ["r²SCAN single point (28 atoms, 25 k-points): 13 s on 4 vCPUs (AMD EPYC).", "r²SCAN single point (28 atoms, 243 k-points): 13 s on 16 vCPUs (AMD EPYC).", "r²SCAN relaxation (28 atoms, 100 k-points, 5 steps): 14 s on 16 vCPUs (AMD EPYC).", "r²SCAN DFPT electron–phonon coupling with its ground state, Boltzmann resistivity and Eliashberg equations (28 atoms, 72 k-points, 9-point q-mesh, 1,944-point fine k- and q-mesh): 48 min on 60 vCPUs (Intel Xeon).", "Together these used 49 vCPU-hours."]}}